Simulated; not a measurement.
{"formula": "Bi2O2Se", "space_group": "I4/mmm", "property": "Seebeck coefficient against doping and temperature", "of": {"carriers": "holes"}, "method": {"name": "Boltzmann equation at a constant relaxation time, on HSE06's bands with spin–orbit coupling, as our own script fitted them to its levels and r²SCAN's", "program": "The DFT code and BoltzTraP2 26.3.1", "known_error": "In our tests on 16 doped crystals with gaps under 1 eV in r²SCAN, it missed 66 measured coefficients by 20 μV/K in the median, and nine in ten by under 70."}, "notes": ["BoltzTraP2 interpolated the bands from 438 k-points that symmetry leaves distinct, and misses further points near the edges by about 1 meV.", "Each mass is that of one parabolic band with as many holes and the same conductivity or Seebeck coefficient. Those are of the holes alone, and count the undoped crystal's own among them.", "While one sign of carrier conducts, the coefficient depends on how the relaxation time changes with energy, and not on its length. The second set of values has scattering in proportion to the density of states, which in doped crystals missed measurements by more, nearly always falling short, and sometimes had the wrong sign.", "Doping only moves the Fermi level in the static crystal's bands, which is crude at 10²¹ per cm³. Phonon drag and polarons are left out, and whether the crystal can be so doped or so heated isn't calculated.", "The remaining notes are on the crystal's structure and ground state.", "Without spin–orbit coupling, the gap in r²SCAN of a compound of Pb, Bi or Po can be far wider than the real one, as it is in PbTe and Bi₂Te₃.", "With spin–orbit coupling a gap in r²SCAN is usually too narrow, so it needn't be nearer the real one than the gap without."], "caution": "Some of these results are doubtful; see the notes after them.", "values": {"net_doping_per_cm3": [1e+18, 1e+19, 1e+20, 1e+21], "seebeck_coefficient_microvolt_per_K": {"300 K": [609, 411, 216, 79], "600 K": [706, 511, 316, 152], "900 K": [195, 560, 379, 197]}, "seebeck_coefficient_with_scattering_by_density_of_states_microvolt_per_K": {"300 K": [579, 380, 184, 17], "600 K": [559, 450, 254, 82], "900 K": [-465, 125, 308, 138]}, "seebeck_coefficient_by_axis_microvolt_per_K": {"a": {"300 K": [609, 411, 216, 78], "600 K": [706, 510, 315, 150], "900 K": [226, 560, 377, 195]}, "c": {"300 K": [638, 441, 254, 164], "600 K": [793, 624, 429, 248], "900 K": [-319, 580, 478, 279]}}, "conductivity_over_relaxation_time_1e18_per_ohm_m_s": {"300 K": [0.05, 0.5, 4.8, 36], "600 K": [0.04, 0.4, 3.9, 34], "900 K": [0.074, 0.35, 3.4, 31]}, "conductivity_over_relaxation_time_by_axis_1e18_per_ohm_m_s": {"a": {"300 K": [0.075, 0.74, 7.2, 54], "600 K": [0.06, 0.6, 5.8, 50], "900 K": [0.1, 0.51, 5.0, 46]}, "c": {"300 K": [0.00083, 0.0083, 0.082, 1.1], "600 K": [0.0013, 0.012, 0.13, 1.7], "900 K": [0.013, 0.019, 0.18, 2.1]}}, "undoped_seebeck_coefficient_microvolt_per_K": {"600 K": -319, "900 K": -223}, "undoped_seebeck_coefficient_with_scattering_by_density_of_states_microvolt_per_K": {"600 K": -658, "900 K": -427}, "undoped_seebeck_coefficient_by_axis_microvolt_per_K": {"a": {"600 K": -282, "900 K": -200}, "c": {"600 K": -674, "900 K": -442}}, "undoped_conductivity_over_relaxation_time_1e18_per_ohm_m_s": {"600 K": 0.0035, "900 K": 0.088}, "undoped_conductivity_over_relaxation_time_by_axis_1e18_per_ohm_m_s": {"a": {"600 K": 0.0047, "900 K": 0.12}, "c": {"600 K": 0.00099, "900 K": 0.024}}, "undoped_carriers_of_each_sign_per_cm3": {"600 K": 2e+16, "900 K": 5.6e+17}, "fermi_level_below_the_valence_band_top_eV": {"300 K": [-0.13, -0.07, 0.0, 0.12], "600 K": [-0.31, -0.19, -0.07, 0.09], "900 K": [-0.5, -0.34, -0.16, 0.05]}, "conductivity_mass_in_electron_masses": {"300 K": [0.56, 0.57, 0.58, 0.78], "600 K": [0.7, 0.7, 0.71, 0.83], "900 K": [0.82, 0.82, 0.83, 0.9]}, "seebeck_mass_in_electron_masses": {"300 K": [2.5, 2.4, 2.4, 2.7], "600 K": [2.7, 2.7, 2.7, 3.1], "900 K": [2.9, 2.9, 2.9, 3.1]}, "highest_power_factor_over_relaxation_time_1e10_W_per_m_K2_s": {"300 K": 24, "600 K": 78, "900 K": 120}, "doping_at_that_power_factor_per_cm3": {"300 K": 2e+20, "600 K": 1e+21, "900 K": 1e+21}, "seebeck_coefficient_at_that_power_factor_microvolt_per_K": {"300 K": 164, "600 K": 152, "900 K": 197}, "gap_of_these_bands_eV": 0.82}, "structure": {"cell": {"a": 3.893, "c": 12.287}, "sites": [["Bi", "4e", 0, 0, 0.3524], ["O", "4d", 0, 0.5, 0.25], ["Se", "2a", 0, 0, 0]], "relaxed_in": "r²SCAN", "starting_structure": "a calculated one from the Materials Project"}, "ground_state": {"method": "r²SCAN", "program": "dft", "energy_above_hull_meV_per_atom": 0, "magnetic_order": "none"}, "notes_on_the_results": {"notes": ["The bands are r²SCAN's, corrected by a fit to HSE06's own levels at 57 k-points. Near the edges the fit misses a point that is left out of it by about 2 meV, on average.", "The bands have a gap of 0.82 eV, against a gap of 0.58 eV in r²SCAN with spin–orbit coupling.", "Within 0.3 eV of their top, the valence bands have maxima at the zone-boundary point k = (0.5, 0, 0.5) (2 valleys). Here k is in the reciprocal axes of the conventional cell. Valleys with a barrier of under 15 meV between them count as one.", "The undoped crystal's own electrons and holes change the coefficient by 10 μV/K or more up to 10¹⁹ per cm³ at 900 K, and the second set's often at heavier doping and lower temperature too. Those values hang on the gap, and on giving electrons and holes the same relaxation time.", "The undoped values hang on the gap, and the coefficient above all on the assumption that electrons and holes have the same relaxation time. At 600 K they hold only for a perfect crystal, since a real one's defects can outnumber so few carriers. At 300 K the gap is too wide for the sums to give them.", "The values without an axis are for grains of all orientations side by side. It can conduct under 5% as well along c as it does at best, so the coefficient there is of little use, and a few carriers of the other sign can set it.", "The highest power factor is sought among the dopings of 10¹⁷ to 10²¹ per cm³ that give the coefficient the carriers' own sign, and leave the Fermi level within 0.5 eV of the gap. At 600 and 900 K it is still rising at one of those limits."]}, "run_times": {"this_property": ["r²SCAN+SOC single point with band energies, 5 runs (5 atoms, 243 k-points): from 18 s (bands at 5 k-points) to 61 s (bands at 48 k-points) on 4 vCPUs, summing to 2.9 min.", "r²SCAN+SOC single point with band energies, 3 runs (5 atoms, 243 k-points): from 13 s (bands at 130 k-points) to 46 s (bands at 164 k-points) on 16 vCPUs, summing to 81 s.", "Gaussian-process model of a hybrid's correction to the bands, 3 runs: 2 s each on 4 vCPUs (AMD EPYC), summing to 6 s.", "HSE06+SOC single point with band energies, 2 runs (5 atoms, 75 k-points, light settings): 2.6 min (bands at 20 k-points) and 4.9 min (bands at 25 k-points) on 16 vCPUs (AMD EPYC).", "BoltzTraP2, band interpolation and Boltzmann transport (5 atoms, 4 bands, 438 irreducible k-points): 21 s on 4 vCPUs (AMD EPYC).", "BoltzTraP2, band interpolation and search for valleys (5 atoms, 4 bands, 438 irreducible k-points): 19 s on 4 vCPUs (AMD EPYC).", "Together these used 2.6 vCPU-hours."]}}